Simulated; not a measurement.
{"title": "The residual resistivity of HfAl (CrB type) with Hf on sites of Al, 6.2 for each 100 of all its sites, which is 12% of its Al sites", "composition, at.%": {"Hf": 56.2, "Al": 43.8}, "the perfect crystal": "HfAl (CrB type), Cmcm (63)", "series": ["The residual resistivity of HfAl (CrB type) with Hf on sites of Al", "The residual resistivity of HfAl (CrB type) with defects, about 6 for each 100 of all the crystal's sites", "The residual resistivity of aluminides with the other element on sites of Al, about 6 for each 100 of all the crystal's sites"], "method": "The Kubo–Greenwood formula, summed by our own script on the levels and velocities of plane-wave PAW DFT in VASP 6.6.1, in r²SCAN, PBEsol and LDA, all on structures that PBEsol relaxed at 400 eV on 2×2×2 k-points. Each method has one self-consistent run on each cell, on 8 other inequivalent k-points, at 400 eV, with a Gaussian smearing of 0.1 eV and the PBE PAW datasets Al and Hf_pv. The runs have no spin, and no moments were tried. A periodic cell conducts perfectly by itself, so each one's conductivity, as a mean over directions, was summed with an added scattering rate η of 0.1 to 0.5 eV (a Lorentzian's half width), and fitted to 1/(ρ + aη) + cη. The result is the cells' mean ρ, and the extrapolation is our own. The atoms are at rest, so it leaves out phonons, as well as grain boundaries, surfaces, spin–orbit coupling and localisation beyond the cell.", "structures found by": "Three supercells of different shapes each had 96 Hf and 96 Al sites. In each, 12 random Al atoms were replaced by Hf. Each cell was shaken and relaxed on the learned potential PET-MAD, and PBEsol then relaxed its atoms and its cell. The disorder is frozen in, and wasn't annealed. We didn't calculate whether the crystal would hold so much, or would hold it in this form, so a real film may instead have other defects, clusters or a second phase.", "our tests": "We compared about 680 of our results with about 3 defects for each 100 sites, in PBEsol, with the dilute limit by another method and program, which they needn't match exactly. In hosts with ample carriers, about 530 defects with no spin gave a median of 0.99 times that limit, with four fifths between 0.78 and 1.22 times, and all between 0.3 and 2.5. Another 70 weak scatterers, whose limit is under 5 µΩ·cm, gave 0.8 to 2.3 times, and 34 that were run with spin 0.2 to 1.9. In semimetals and other hosts with few carriers, 46 gave 0.1 to 3.3 times. That leaves out the cases that we call unresolved and ten whose guests lay in another place, and no larger amount was compared. The functionals share these errors, so their spread is no bound on them.", "lab check": "This method narrowly passed its lab check on crystals. r²SCAN (or PBEsol, for three with moments) was off by a factor of 1.32 on average, where our limit for passing is 1.35, against the measured residual resistivities of 21 crystals with 2 to 26% of vacancies or solutes. It gave 0.6 to 1.3 times the measured value, but 3.5 times for one nitride whose perfect crystal is unstable. It put in the right order all ten pairs that differ only in amount, and whose measured values differ by over 20%. None had interstitials or exchanged atoms, and none was of NiAl, TiN, Ru, Mo, Rh or Ir.", "results": {"r²SCAN": {"the residual resistivity, in µΩ·cm": 118, "the same from each cell alone, µΩ·cm": [115, 118, 120], "the same from η of 0.2 to 0.6 eV, µΩ·cm": 121, "the same for the perfect crystal, which should give zero, µΩ·cm": 2.0, "states at the Fermi level, per eV and atom": 0.58, "the perfect crystal's states there": 0.48}, "PBEsol": {"the residual resistivity, in µΩ·cm": 118, "the same from each cell alone, µΩ·cm": [115, 119, 120], "the same from η of 0.2 to 0.6 eV, µΩ·cm": 121, "the same for the perfect crystal, which should give zero, µΩ·cm": 2.5, "states at the Fermi level, per eV and atom": 0.65, "the perfect crystal's states there": 0.53}, "LDA": {"the residual resistivity, in µΩ·cm": 119, "the same from each cell alone, µΩ·cm": [115, 121, 120], "the same from η of 0.2 to 0.6 eV, µΩ·cm": 122, "the same for the perfect crystal, which should give zero, µΩ·cm": 2.7, "states at the Fermi level, per eV and atom": 0.66, "the perfect crystal's states there": 0.55}}, "the methods' range, as % of their mean": 1, "the resistivity over the number of defects for each 100 of all the sites, µΩ·cm": {"r²SCAN": 19, "PBEsol": 19, "LDA": 19}, "each element's rough share of the states at the Fermi level within the atoms' spheres, in r²SCAN, %": {"Hf": 95, "Al": 5}, "the relaxed cells, in PBEsol": {"density, g/cm³": 9.83, "the perfect crystal's density, g/cm³": 9.23, "swelling over the perfect crystal with as many sites, % by volume (unsure by 0.5 points or more)": 2.6, "the largest principal strain of any cell against the perfect crystal, at equal volumes, % (unsure by up to 2 points)": 2.1, "rms move of the atoms from their sites, Å": 0.11, "shortest and typical distance from an atom of the first element to the nearest of the second, Å": {"Al–Al": [2.58, 2.63], "Al–Hf": [2.72, 2.84], "Hf–Hf": [2.77, 2.99]}}, "the first cell": {"vectors, Å": [[-6.387, 10.86, 8.751], [6.36, 10.869, -8.783], [-12.738, 0.028, -8.76]], "atoms, Å": [["Al", -14.11, 10.09, 1.06], ["Al", -7.92, 0.72, -5.45], ["Al", -12.81, 15.55, -3.36], ["Al", -6.48, 6.16, -9.9], ["Al", -12.74, 4.74, -3.28], ["Al", -11.11, 10.2, -3.35], ["Al", -11.15, 11.66, -1.17], ["Al", -11.14, 11.61, 3.33], ["Al", -9.58, 15.53, -7.68], ["Al", -9.6, 17.05, -5.5], ["Al", -9.56, 15.57, -3.31], ["Al", -9.59, 17.07, -1.12], ["Al", -9.56, 6.18, -5.44], ["Al", -9.56, 4.74, -3.24], ["Al", -9.68, 6.19, -1.07], ["Al", -7.97, 11.63, -5.45], ["Al", -8.0, 10.13, -3.28], ["Al", -8.0, 11.61, -1.14], ["Al", -7.97, 10.08, 1.03], ["Al", -8.04, 10.13, 5.54], ["Al", -1.52, 0.76, -1.05], ["Al", -6.4, 15.55, -7.62], ["Al", -6.41, 17.04, -5.41], ["Al", -6.39, 15.53, -3.27], ["Al", -6.43, 17.08, -1.15], ["Al", -6.34, 15.56, 1.0], ["Al", 0.12, 6.17, -5.57], ["Al", -6.42, 4.64, -7.69], ["Al", -6.31, 6.14, -5.46], ["Al", -6.34, 4.69, -3.28], ["Al", -6.23, 6.21, -1.09], ["Al", -6.36, 4.73, 1.12], ["Al", -0.07, 17.09, -5.48], ["Al", -4.78, 11.65, -9.79], ["Al", -4.93, 10.13, -7.64], ["Al", -4.86, 11.62, -5.48], ["Al", -4.71, 10.15, -3.29], ["Al", -4.77, 11.64, -1.11], ["Al", -4.96, 10.13, 1.14], ["Al", -4.92, 11.6, 3.27], ["Al", -4.72, 10.08, 5.46], ["Al", -3.17, 15.55, -7.64], ["Al", -3.1, 17.03, -5.44], ["Al", -3.18, 15.56, -3.29], ["Al", -3.2, 17.06, -1.1], ["Al", -3.25, 15.55, 1.08], ["Al", -3.28, 17.1, 3.21], ["Al", -4.75, 20.98, -3.25], ["Al", 1.51, 11.62, -9.83], ["Al", -3.3, 4.72, -7.74], ["Al", -3.35, 6.18, -5.58], ["Al", -3.19, 4.69, -3.33], ["Al", -3.21, 4.66, 1.13], ["Al", -3.21, 6.15, 3.32], ["Al", -1.63, 10.1, -12.07], ["Al", -1.54, 10.12, -7.65], ["Al", -1.56, 11.62, -5.51], ["Al", -1.55, 10.12, 1.17], ["Al", -14.29, 11.66, -5.49], ["Al", -14.42, 10.15, -3.36], ["Al", -14.42, 11.6, -1.17], ["Al", 0.0, 15.57, -3.3], ["Al", 0.0, 17.05, -1.1], ["Al", -12.71, 15.56, -7.69], ["Al", -12.71, 17.05, -5.54], ["Al", -0.09, 4.7, -3.36], ["Al", -0.14, 6.22, -1.13], ["Al", -12.64, 4.75, -7.68], ["Al", -12.71, 6.21, -5.5], ["Al", 1.6, 10.13, -7.66], ["Al", 1.6, 11.63, -5.51], ["Al", 1.48, 10.13, -3.32], ["Al", -11.19, 11.64, -9.88], ["Al", -11.07, 10.12, -7.67], ["Al", -11.17, 11.65, -5.5], ["Al", -9.57, 15.53, -12.06], ["Al", -9.5, 17.05, -9.89], ["Al", -11.18, 20.94, -7.75], ["Al", -9.56, 4.78, -12.17], ["Al", -9.47, 6.24, -9.97], ["Al", 4.75, 10.11, -7.68], ["Al", -7.94, 11.66, -14.27], ["Al", -7.89, 10.17, -12.11], ["Al", -8.02, 11.65, -9.89], ["Hf", -7.97, 18.13, -7.58], ["Hf", -7.99, 3.58, -5.4], ["Hf", -12.77, 12.67, -3.31], ["Hf", -6.38, 9.06, -9.92], ["Hf", -6.37, 12.72, -12.0], ["Hf", -12.73, 9.22, -1.3], ["Hf", -6.38, 17.21, -9.84], ["Hf", -11.17, 7.3, -3.36], ["Hf", -11.2, 14.55, -1.21], ["Hf", -4.75, 18.01, -7.5], ["Hf", -4.75, 3.57, -5.49], ["Hf", -11.03, 10.04, 1.1], ["Hf", -9.57, 12.67, -7.66], ["Hf", -9.51, 19.93, -5.67], ["Hf", -9.57, 12.71, -3.32], ["Hf", -3.2, 9.06, -9.7], ["Hf", -9.43, 1.65, -7.6], ["Hf", -9.56, 9.07, -5.41], ["Hf", -9.52, 4.57, -7.72], ["Hf", -3.22, 12.77, -12.06], ["Hf", -9.61, 9.01, -1.22], ["Hf", -7.97, 7.13, -7.6], ["Hf", -7.99, 14.51, -5.45], ["Hf", -7.99, 10.0, -7.68], ["Hf", -7.95, 7.21, -3.21], ["Hf", -8.02, 14.52, -1.12], ["Hf", -8.0, 7.22, 1.03], ["Hf", -1.64, 3.78, -5.63], ["Hf", -8.11, 11.71, 3.25], ["Hf", -1.59, 18.1, -3.23], ["Hf", -1.58, 3.63, -1.04], ["Hf", -6.42, 12.68, -7.66], ["Hf", -6.36, 19.93, -5.39], ["Hf", -6.37, 12.65, -3.27], ["Hf", -0.03, 9.09, -9.85], ["Hf", -6.42, 12.69, 1.01], ["Hf", 0.01, 9.04, -5.54], ["Hf", -12.76, 12.65, 1.04], ["Hf", -6.39, 9.04, -5.36], ["Hf", -6.34, 1.79, -3.27], ["Hf", -6.34, 9.07, -1.18], ["Hf", 0.0, 12.72, -7.64], ["Hf", -6.44, 9.07, 3.39], ["Hf", -11.18, 18.01, -3.29], ["Hf", -4.78, 14.5, -9.8], ["Hf", -4.67, 10.04, -12.03], ["Hf", -4.89, 7.28, -7.74], ["Hf", -4.79, 14.51, -5.46], ["Hf", -4.72, 7.34, -3.34], ["Hf", -4.75, 14.47, -1.14], ["Hf", -4.78, 7.27, 1.19], ["Hf", -4.86, 14.44, 3.23], ["Hf", 1.57, 18.07, -3.31], ["Hf", -11.18, 3.84, -10.04], ["Hf", -17.46, 11.78, -1.13], ["Hf", -3.23, 12.66, -7.57], ["Hf", -9.54, 8.98, 3.39], ["Hf", -3.21, 12.7, -3.41], ["Hf", -3.22, 19.95, -1.07], ["Hf", -3.25, 12.61, 1.17], ["Hf", 3.18, 9.12, -5.46], ["Hf", -4.78, 18.09, -3.27], ["Hf", -4.8, 3.59, -1.06], ["Hf", -9.6, 12.74, 0.96], ["Hf", -3.22, 9.09, -5.59], ["Hf", -3.22, 1.82, -3.15], ["Hf", -3.25, 9.17, -0.87], ["Hf", -3.14, 6.32, -1.1], ["Hf", 3.19, 12.63, -7.69], ["Hf", -3.25, 9.08, 3.23], ["Hf", -8.05, 18.13, -3.32], ["Hf", -7.95, 3.8, -1.06], ["Hf", -1.69, 11.74, -9.87], ["Hf", -1.6, 7.19, -7.66], ["Hf", -1.58, 14.5, -5.48], ["Hf", -1.61, 7.13, -3.57], ["Hf", -1.6, 14.59, -1.1], ["Hf", -1.65, 9.96, -3.27], ["Hf", -1.63, 11.72, -1.12], ["Hf", -1.62, 7.21, 1.22], ["Hf", -14.36, 14.55, -5.54], ["Hf", -14.33, 7.28, -3.37], ["Hf", -14.41, 14.41, -1.26], ["Hf", 0.0, 12.72, -3.38], ["Hf", -0.01, 19.94, -1.15], ["Hf", -12.73, 12.68, -7.66], ["Hf", -6.37, 9.05, -14.32], ["Hf", -6.41, 12.67, 5.46], ["Hf", -0.01, 9.02, -1.0], ["Hf", -12.75, 1.89, -7.66], ["Hf", -12.72, 9.09, -5.47], ["Hf", -4.81, 18.14, 0.98], ["Hf", 1.55, 14.5, -5.48], ["Hf", 1.52, 7.28, -3.29], ["Hf", -11.18, 14.5, -9.89], ["Hf", -11.08, 7.26, -7.74], ["Hf", -11.16, 14.51, -5.48], ["Hf", -9.56, 12.64, -12.09], ["Hf", -15.86, 9.03, -1.06], ["Hf", -11.14, 18.07, -7.73], ["Hf", -11.14, 3.73, -5.38], ["Hf", -4.78, 11.7, -14.25], ["Hf", -15.96, 12.74, -3.47], ["Hf", -9.59, 9.13, -10.02], ["Hf", -1.6, 18.09, 1.07], ["Hf", -14.27, 3.65, -5.48], ["Hf", -7.92, 7.32, -12.2], ["Hf", -7.95, 14.54, -9.87]]}, "run_times": ["relaxations with the learned potential PET-MAD, and not DFT, 4 runs (192 atoms): 22 to 34 s each on 4 vCPUs (AMD EPYC, Intel Xeon).", "PBEsol relaxation, in VASP, 4 runs (192 atoms): 817 to 2,953 s each on 32 vCPUs (AMD EPYC, Intel Xeon).", "r²SCAN single point with optical matrix elements, in VASP, 6 runs (192 atoms): 1,688 to 4,123 s each on 32 vCPUs (AMD EPYC, Intel Xeon).", "PBEsol single point with optical matrix elements, in VASP, 6 runs (192 atoms): 2,002 to 3,131 s each on 32 vCPUs (AMD EPYC).", "LDA single point with optical matrix elements, in VASP, 6 runs (192 atoms): 1,183 to 3,775 s each on 32 vCPUs (AMD EPYC, Intel Xeon)."]}